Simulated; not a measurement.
{"formula": "La4Co3CrO12", "space_group": "P-1", "property": "orbital make-up of the electronic states", "method": {"name": "r²SCAN+U (U = 2.3 eV on Co and 1 eV on Cr), with Löwdin's projections of the states", "program": "our DFT code", "known_error": "In our tests on eleven compounds of Cr to Ni, VASP's U, which acts on other orbitals than our DFT code's, gave the d states 1 to 9 points more of the valence edge, in one made the lowest empty state another band's, and moved the d states' centre up by up to 0.4 eV and the anion's p down by up to 0.6 in the five where those were compared, while another choice of orbitals often changes a share by 10 to 60% of itself."}, "notes": ["Our DFT code projects the states on free atoms' orbitals, made orthogonal by Löwdin's method, and our own script averages over energy, so counts and shares are approximate.", "A shell's centre is the mean energy of the middle 80% of its filled states, over all its element's atoms, and its marks are the means around their 10% and 90% points. Its count includes its share of the bonds, so a formally empty shell has one too.", "What a shell has below the lowest energy that is counted, as in the 2s bands of N, O and F, is left out, so its count can be short.", "Energies are from the valence-band top, and states are counted down to −12 eV. A shell may have gaps between its marks, so its centre is a mean and needn't be a level. Weight in a distant band can pull a mark far out, and the centre too.", "The U lowers the filled states of the shell that it acts on and raises the empty ones, so these figures depend on its size.", "The shares of the highest filled and the lowest empty state are means over any states that are degenerate with them. Those within 0.3 eV can differ, since a flatter band nearby can outweigh that state.", "The rest of the states lies in shells that aren't named, such as most elements' outer s, or in no orbital, as between the atoms. Most metals' empty p shells aren't projected on, so their neighbours' counts and shares take in part of that weight.", "The d shell of La is wide enough to take in part of the neighbours' states, so its weight in the filled states can be too high.", "The f shell of La is empty in the free atom, so its count is mixed in from other states, and its weight in the filled states depends much on the projection.", "The remaining notes are on the crystal's structure and ground state.", "In our tests on oxides, the gap in r²SCAN with a U missed measured ones by 0.5 eV on average, and was about as often too wide as too narrow.", "r²SCAN+U can choose the wrong magnetic order, or give one to a crystal that really has none."], "structure": {"cell": {"a": 5.409, "b": 5.462, "c": 7.669, "alpha": 89.95, "beta": 89.92, "gamma": 89.97}, "sites": [["La", "2i", -0.0155, 0.4957, 0.2477], ["La", "2i", 0.5169, -0.0026, 0.7518], ["Co", "1a", 0, 0, 0], ["Co", "1b", 0, 0, 0.5], ["Co", "1e", 0.5, 0.5, 0], ["Cr", "1h", 0.5, 0.5, 0.5], ["O", "2i", 0.0061, 0.9372, 0.2488], ["O", "2i", 0.2226, 0.271, 0.4677], ["O", "2i", 0.2671, 0.7674, 0.9659], ["O", "2i", 0.272, 0.7778, 0.5328], ["O", "2i", 0.2326, 0.267, 0.033], ["O", "2i", 0.5033, 0.5603, 0.2463]], "relaxed_in": "r²SCAN+U (U = 2.3 eV on Co and 1 eV on Cr)", "starting_structure": "a guess, made by putting other elements into another crystal's structure, and relaxing or resizing it with learned potentials"}, "values": {"filled_shells": {"La 5d": {"electrons_per_atom": 1.1, "centre_eV": -3.48, "lower_mark_eV": -5.5, "upper_mark_eV": -1.4}, "La 4f": {"electrons_per_atom": 0.2, "centre_eV": -2.52, "lower_mark_eV": -4.9, "upper_mark_eV": -1.2}, "Co 3d": {"electrons_per_atom": 7.1, "centre_eV": -3.38, "lower_mark_eV": -5.5, "upper_mark_eV": -1.2}, "Cr 3d": {"electrons_per_atom": 4.1, "centre_eV": -2.38, "lower_mark_eV": -5.1, "upper_mark_eV": -0.2}, "O 2p": {"electrons_per_atom": 4.9, "centre_eV": -3.13, "lower_mark_eV": -5.5, "upper_mark_eV": -1.2}}, "shares_within_0.3_eV_of_the_valence_band_top_percent": {"Cr 3d": 52, "O 2p": 37, "Co 3d": 4, "La 5d": 3, "La 4f": 1, "the rest": 3}, "shares_within_0.3_eV_of_the_conduction_band_bottom_percent": {"Co 3d": 83, "O 2p": 10, "Cr 3d": 1, "La 5d": 1, "the rest": 5}, "shares_of_the_highest_filled_state_percent": {"Cr 3d": 53, "O 2p": 39, "La 5d": 2, "Co 3d": 2, "La 4f": 2, "the rest": 2}, "shares_of_the_lowest_empty_state_percent": {"Co 3d": 89, "O 2p": 4, "Cr 3d": 1, "La 4f": 1, "the rest": 5}, "other_spins_edge_below_the_valence_band_top_eV": 0.76, "other_spins_edge_above_the_conduction_band_bottom_eV": 0.05, "top_and_bottom_have_opposite_spins": true}, "ground_state": {"method": "r²SCAN+U", "program": "our DFT code", "energy_above_hull_meV_per_atom": 0, "magnetic_order": "ferromagnetic"}, "run_times": {"this_property": ["Our DFT code, r²SCAN+U single point with density of states (20 atoms, 100 k-points, 800-point k-mesh for the density of states, spin-polarised): 6.4 min on 16 vCPUs (AMD EPYC)."]}}